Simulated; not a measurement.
{"formula": "NaMnPO4", "space_group": "Pnma", "property": "infrared spectrum", "method": {"name": "r²SCAN+U (U = 1.7 eV on Mn), from the harmonic vibrations at Γ and the Born charges, with those charges from Berry phases, and with the electronic permittivity in HSE06", "program": "dft", "known_error": "In our tests of r²SCAN on 200 measured infrared and Raman lines of 41 crystals, half of the frequencies were within 1.6% and nine in ten within 7%, soft ones worst, but no intensity was compared with a measurement; none of those tests was on a magnet."}, "notes": ["In our tests HSE06's electronic permittivity was 5% below the measured one in MnO, and 7 to 25% below PBEsol+U's in four oxides.", "By symmetry, the optical modes are 11Ag + 7B1g + 11B2g + 7B3g, seen in Raman spectra alone; 13B1u + 9B2u + 13B3u, seen in infrared spectra alone; and 10Au, seen in neither.", "Only a few kinds of bond are examined in naming a mode's motion, so it may also stretch others.", "The lines are at their harmonic, transverse frequencies. Stability away from Γ wasn't calculated. Intensities are areas, averaged over directions and for a mole of the formula as it's written. A relative one has the largest as 100, and is null where symmetry forbids the line. Brackets give the direction of the field that is absorbed. Only the main shares of the kinetic energy are given.", "The remaining notes are on the crystal's structure and ground state.", "A real form can lie above another if it is made at high pressure or temperature. DFT can also misrank two forms, as r²SCAN puts rutile above anatase, and hcp Co above bcc.", "In our tests on oxides of divalent Mn or Ni, the gap in r²SCAN with a U was mostly too narrow, by up to 1.8 eV.", "r²SCAN+U can choose the wrong magnetic order, or give one to a crystal that really has none."], "caution": "Some of these results are doubtful; see the notes after them.", "structure": {"cell": {"a": 9.11, "b": 6.889, "c": 5.097}, "sites": [["Na", "4c", 0.1484, 0.25, 0.4748], ["Mn", "4a", 0, 0, 0], ["P", "4c", 0.3235, 0.25, 0.973], ["O", "4c", 0.1522, 0.25, 0.9582], ["O", "4c", 0.3789, 0.25, 0.2605], ["O", "8d", 0.1214, 0.5679, 0.3317]], "relaxed_in": "r²SCAN+U (U = 1.7 eV on Mn)", "starting_structure": "a measured one from the Crystallography Open Database"}, "values": {"infrared_active_lines": 35, "strongest_line_cm-1": 1053, "its_intensity_km_per_mol": 779, "total_intensity_km_per_mol": 4274, "highest_polar_longitudinal_frequency_cm-1": 1143, "lines": [{"frequency_cm-1": 55, "symmetry": "B2u (∥ b)", "relative_intensity": 7, "raman_active": false, "kinetic_energy": "Mn 88%", "motion": "stretches Mn–O"}, {"frequency_cm-1": 57, "symmetry": "Au", "relative_intensity": null, "raman_active": false, "kinetic_energy": "Mn 98%", "motion": "stretches Mn–O"}, {"frequency_cm-1": 78, "symmetry": "B3u (∥ a)", "relative_intensity": 7, "raman_active": false, "kinetic_energy": "O 63%"}, {"frequency_cm-1": 84, "symmetry": "B3g", "relative_intensity": null, "raman_active": true, "kinetic_energy": "O 51%, Na 28%, P 21%", "motion": "shifts PO₄ groups"}, {"frequency_cm-1": 92, "symmetry": "B1u (∥ c)", "relative_intensity": 7, "raman_active": false, "kinetic_energy": "Na 36%, O 34%, Mn 28%"}, {"frequency_cm-1": 96, "symmetry": "Au", "relative_intensity": null, "raman_active": false, "kinetic_energy": "Mn 42%, O 36%, Na 20%"}, {"frequency_cm-1": 104, "symmetry": "Au", "relative_intensity": null, "raman_active": false, "kinetic_energy": "O 59%, Na 20%, Mn 19%"}, {"frequency_cm-1": 104, "symmetry": "B1g", "relative_intensity": null, "raman_active": true, "kinetic_energy": "O 44%, Na 39%, P 17%"}, {"frequency_cm-1": 119, "symmetry": "B3u (∥ a)", "relative_intensity": 10, "raman_active": false, "kinetic_energy": "Mn 75%"}, {"frequency_cm-1": 133, "symmetry": "B1u (∥ c)", "relative_intensity": 0, "raman_active": false, "kinetic_energy": "O 52%, Mn 35%"}, {"frequency_cm-1": 138, "symmetry": "Ag", "relative_intensity": null, "raman_active": true, "kinetic_energy": "O 53%, Na 26%, P 20%", "motion": "shifts PO₄ groups"}, {"frequency_cm-1": 147, "symmetry": "B2u (∥ b)", "relative_intensity": 3, "raman_active": false, "kinetic_energy": "Mn 53%, O 31%"}, {"frequency_cm-1": 147, "symmetry": "Ag", "relative_intensity": null, "raman_active": true, "kinetic_energy": "Na 83%"}, {"frequency_cm-1": 151, "symmetry": "Au", "relative_intensity": null, "raman_active": false, "kinetic_energy": "O 41%, Mn 34%, P 22%"}, {"frequency_cm-1": 151, "symmetry": "B2g", "relative_intensity": null, "raman_active": true, "kinetic_energy": "O 54%, Na 46%"}, {"frequency_cm-1": 159, "symmetry": "B2u (∥ b)", "relative_intensity": 4, "raman_active": false, "kinetic_energy": "O 60%, Mn 33%", "motion": "turns PO₄ groups"}, {"frequency_cm-1": 169, "symmetry": "B3u (∥ a)", "relative_intensity": 9, "raman_active": false, "kinetic_energy": "Na 72%"}, {"frequency_cm-1": 175, "symmetry": "Au", "relative_intensity": null, "raman_active": false, "kinetic_energy": "Mn 52%, O 46%"}, {"frequency_cm-1": 177, "symmetry": "B2g", "relative_intensity": null, "raman_active": true, "kinetic_energy": "Na 47%, O 36%, P 17%"}, {"frequency_cm-1": 178, "symmetry": "Ag", "relative_intensity": null, "raman_active": true, "kinetic_energy": "O 45%, Na 39%, P 16%", "motion": "shifts PO₄ groups"}, {"frequency_cm-1": 183, "symmetry": "B2g", "relative_intensity": null, "raman_active": true, "kinetic_energy": "Na 56%, O 42%"}, {"frequency_cm-1": 191, "symmetry": "B2u (∥ b)", "relative_intensity": 2, "raman_active": false, "kinetic_energy": "Mn 49%, O 47%"}, {"frequency_cm-1": 192, "symmetry": "B1g", "relative_intensity": null, "raman_active": true, "kinetic_energy": "O 93%", "motion": "turns PO₄ groups"}, {"frequency_cm-1": 195, "symmetry": "B1u (∥ c)", "relative_intensity": 2, "raman_active": false, "kinetic_energy": "Mn 61%, Na 35%"}, {"frequency_cm-1": 197, "symmetry": "B1u (∥ c)", "relative_intensity": 18, "raman_active": false, "kinetic_energy": "O 57%, Mn 20%"}, {"frequency_cm-1": 198, "symmetry": "B3u (∥ a)", "relative_intensity": 0, "raman_active": false, "kinetic_energy": "Na 72%, Mn 22%"}, {"frequency_cm-1": 210, "symmetry": "B3g", "relative_intensity": null, "raman_active": true, "kinetic_energy": "O 90%", "motion": "turns PO₄ groups"}, {"frequency_cm-1": 210, "symmetry": "B2g", "relative_intensity": null, "raman_active": true, "kinetic_energy": "O 48%, Na 37%"}, {"frequency_cm-1": 210, "symmetry": "B1u (∥ c)", "relative_intensity": 0, "raman_active": false, "kinetic_energy": "Na 48%, Mn 40%"}, {"frequency_cm-1": 221, "symmetry": "Ag", "relative_intensity": null, "raman_active": true, "kinetic_energy": "O 73%, Na 17%"}, {"frequency_cm-1": 222, "symmetry": "B3g", "relative_intensity": null, "raman_active": true, "kinetic_energy": "O 50%, Na 47%"}, {"frequency_cm-1": 232, "symmetry": "B1u (∥ c)", "relative_intensity": 4, "raman_active": false, "kinetic_energy": "Na 53%, O 21%, Mn 20%"}, {"frequency_cm-1": 232, "symmetry": "B3u (∥ a)", "relative_intensity": 6, "raman_active": false, "kinetic_energy": "Mn 94%"}, {"frequency_cm-1": 235, "symmetry": "B3u (∥ a)", "relative_intensity": 4, "raman_active": false, "kinetic_energy": "O 82%", "motion": "turns PO₄ groups"}, {"frequency_cm-1": 236, "symmetry": "B2u (∥ b)", "relative_intensity": 19, "raman_active": false, "kinetic_energy": "Na 62%, O 23%"}, {"frequency_cm-1": 253, "symmetry": "Ag", "relative_intensity": null, "raman_active": true, "kinetic_energy": "O 57%, Na 34%"}, {"frequency_cm-1": 259, "symmetry": "Au", "relative_intensity": null, "raman_active": false, "kinetic_energy": "Na 52%, O 30%"}, {"frequency_cm-1": 261, "symmetry": "B1g", "relative_intensity": null, "raman_active": true, "kinetic_energy": "Na 47%, O 39%"}, {"frequency_cm-1": 273, "symmetry": "B2g", "relative_intensity": null, "raman_active": true, "kinetic_energy": "O 56%, P 32%", "motion": "shifts PO₄ groups"}, {"frequency_cm-1": 280, "symmetry": "B3g", "relative_intensity": null, "raman_active": true, "kinetic_energy": "O 77%, Na 21%", "motion": "turns PO₄ groups"}, {"frequency_cm-1": 302, "symmetry": "Au", "relative_intensity": null, "raman_active": false, "kinetic_energy": "O 59%, Mn 38%", "motion": "stretches Mn–O"}, {"frequency_cm-1": 310, "symmetry": "B3u (∥ a)", "relative_intensity": 14, "raman_active": false, "kinetic_energy": "Mn 47%, O 38%"}, {"frequency_cm-1": 316, "symmetry": "B2u (∥ b)", "relative_intensity": 7, "raman_active": false, "kinetic_energy": "O 64%, Mn 34%", "motion": "turns PO₄ groups"}, {"frequency_cm-1": 317, "symmetry": "B1g", "relative_intensity": null, "raman_active": true, "kinetic_energy": "O 87%", "motion": "turns PO₄ groups"}, {"frequency_cm-1": 322, "symmetry": "B1u (∥ c)", "relative_intensity": 13, "raman_active": false, "kinetic_energy": "Mn 54%, O 34%"}, {"frequency_cm-1": 418, "symmetry": "B2u (∥ b)", "relative_intensity": 0, "raman_active": false, "kinetic_energy": "O 99%", "motion": "bends PO₄ groups"}, {"frequency_cm-1": 420, "symmetry": "Ag", "relative_intensity": null, "raman_active": true, "kinetic_energy": "O 98%", "motion": "bends PO₄ groups"}, {"frequency_cm-1": 421, "symmetry": "Au", "relative_intensity": null, "raman_active": false, "kinetic_energy": "O 96%", "motion": "bends PO₄ groups"}, {"frequency_cm-1": 431, "symmetry": "B1g", "relative_intensity": null, "raman_active": true, "kinetic_energy": "O 99%", "motion": "bends PO₄ groups"}, {"frequency_cm-1": 443, "symmetry": "B3u (∥ a)", "relative_intensity": 2, "raman_active": false, "kinetic_energy": "O 92%", "motion": "bends PO₄ groups"}, {"frequency_cm-1": 444, "symmetry": "B1u (∥ c)", "relative_intensity": 3, "raman_active": false, "kinetic_energy": "O 91%", "motion": "bends PO₄ groups"}, {"frequency_cm-1": 445, "symmetry": "B3g", "relative_intensity": null, "raman_active": true, "kinetic_energy": "O 100%", "motion": "bends PO₄ groups"}, {"frequency_cm-1": 446, "symmetry": "B2g", "relative_intensity": null, "raman_active": true, "kinetic_energy": "O 99%", "motion": "bends PO₄ groups"}, {"frequency_cm-1": 547, "symmetry": "B1u (∥ c)", "relative_intensity": 12, "raman_active": false, "kinetic_energy": "O 71%, P 28%", "motion": "bends PO₄ groups"}, {"frequency_cm-1": 548, "symmetry": "B3u (∥ a)", "relative_intensity": 6, "raman_active": false, "kinetic_energy": "O 69%, P 29%", "motion": "bends PO₄ groups"}, {"frequency_cm-1": 549, "symmetry": "Ag", "relative_intensity": null, "raman_active": true, "kinetic_energy": "O 73%, P 26%", "motion": "bends PO₄ groups"}, {"frequency_cm-1": 554, "symmetry": "B2g", "relative_intensity": null, "raman_active": true, "kinetic_energy": "O 79%, P 21%", "motion": "bends PO₄ groups"}, {"frequency_cm-1": 562, "symmetry": "Ag", "relative_intensity": null, "raman_active": true, "kinetic_energy": "O 73%, P 27%", "motion": "bends PO₄ groups"}, {"frequency_cm-1": 562, "symmetry": "B3u (∥ a)", "relative_intensity": 3, "raman_active": false, "kinetic_energy": "O 74%, P 24%", "motion": "bends PO₄ groups"}, {"frequency_cm-1": 563, "symmetry": "B2g", "relative_intensity": null, "raman_active": true, "kinetic_energy": "O 75%, P 25%", "motion": "bends PO₄ groups"}, {"frequency_cm-1": 575, "symmetry": "B1u (∥ c)", "relative_intensity": 3, "raman_active": false, "kinetic_energy": "O 75%, P 22%", "motion": "bends PO₄ groups"}, {"frequency_cm-1": 591, "symmetry": "B3g", "relative_intensity": null, "raman_active": true, "kinetic_energy": "O 73%, P 27%", "motion": "bends PO₄ groups"}, {"frequency_cm-1": 594, "symmetry": "B2u (∥ b)", "relative_intensity": 21, "raman_active": false, "kinetic_energy": "O 69%, P 28%", "motion": "bends PO₄ groups"}, {"frequency_cm-1": 607, "symmetry": "B1g", "relative_intensity": null, "raman_active": true, "kinetic_energy": "O 81%, P 18%", "motion": "bends PO₄ groups"}, {"frequency_cm-1": 614, "symmetry": "Au", "relative_intensity": null, "raman_active": false, "kinetic_energy": "O 74%, P 22%", "motion": "bends PO₄ groups"}, {"frequency_cm-1": 927, "symmetry": "B1u (∥ c)", "relative_intensity": 18, "raman_active": false, "kinetic_energy": "O 86%", "motion": "stretches P–O"}, {"frequency_cm-1": 928, "symmetry": "B3u (∥ a)", "relative_intensity": 29, "raman_active": false, "kinetic_energy": "O 86%", "motion": "stretches P–O"}, {"frequency_cm-1": 929, "symmetry": "B2g", "relative_intensity": null, "raman_active": true, "kinetic_energy": "O 91%", "motion": "stretches P–O"}, {"frequency_cm-1": 934, "symmetry": "Ag", "relative_intensity": null, "raman_active": true, "kinetic_energy": "O 81%, P 19%", "motion": "stretches P–O"}, {"frequency_cm-1": 958, "symmetry": "Ag", "relative_intensity": null, "raman_active": true, "kinetic_energy": "O 63%, P 37%", "motion": "stretches P–O antisymmetrically"}, {"frequency_cm-1": 968, "symmetry": "B3u (∥ a)", "relative_intensity": 82, "raman_active": false, "kinetic_energy": "O 58%, P 42%", "motion": "stretches P–O antisymmetrically"}, {"frequency_cm-1": 987, "symmetry": "B1u (∥ c)", "relative_intensity": 16, "raman_active": false, "kinetic_energy": "O 58%, P 41%", "motion": "stretches P–O antisymmetrically"}, {"frequency_cm-1": 1015, "symmetry": "B2g", "relative_intensity": null, "raman_active": true, "kinetic_energy": "O 60%, P 40%", "motion": "stretches P–O antisymmetrically"}, {"frequency_cm-1": 1019, "symmetry": "Ag", "relative_intensity": null, "raman_active": true, "kinetic_energy": "O 69%, P 31%", "motion": "stretches P–O antisymmetrically"}, {"frequency_cm-1": 1032, "symmetry": "B1u (∥ c)", "relative_intensity": 98, "raman_active": false, "kinetic_energy": "O 68%, P 31%", "motion": "stretches P–O antisymmetrically"}, {"frequency_cm-1": 1053, "symmetry": "B2u (∥ b)", "relative_intensity": 100, "raman_active": false, "kinetic_energy": "O 61%, P 39%", "motion": "stretches P–O antisymmetrically"}, {"frequency_cm-1": 1054, "symmetry": "B3u (∥ a)", "relative_intensity": 21, "raman_active": false, "kinetic_energy": "O 66%, P 34%", "motion": "stretches P–O antisymmetrically"}, {"frequency_cm-1": 1069, "symmetry": "Au", "relative_intensity": null, "raman_active": false, "kinetic_energy": "O 59%, P 41%", "motion": "stretches P–O antisymmetrically"}, {"frequency_cm-1": 1081, "symmetry": "B3g", "relative_intensity": null, "raman_active": true, "kinetic_energy": "O 60%, P 40%", "motion": "stretches P–O antisymmetrically"}, {"frequency_cm-1": 1104, "symmetry": "B1g", "relative_intensity": null, "raman_active": true, "kinetic_energy": "O 58%, P 42%", "motion": "stretches P–O antisymmetrically"}, {"frequency_cm-1": 1106, "symmetry": "B2g", "relative_intensity": null, "raman_active": true, "kinetic_energy": "O 60%, P 39%", "motion": "stretches P–O antisymmetrically"}]}, "ground_state": {"method": "r²SCAN+U", "program": "dft", "energy_above_hull_meV_per_atom": 9, "magnetic_order": "antiferromagnetic"}, "notes_on_the_results": {"notes": ["The second strongest line, at 1032 cm⁻¹, is 98% as strong as the strongest, so a small error could make them change places.", "The Born charges, as means over directions and each element's atoms, are 1.10 for Na, 2.48 for Mn, 3.50 for P and −1.77 for O. A line's dipole needn't follow from the mean Born charges, since their principal values run from −2.80 to −1.19 for O.", "The remaining notes are on the crystal's structure and ground state.", "The crystal lies 9 meV per atom above another structure of this formula, one from the Materials Project in space group Pnma too but with its atoms arranged differently."]}, "run_times": {"this_property": ["r²SCAN+U finite-difference Γ-point phonons with their ground state (28 atoms, 36 k-points, spin-polarised): 5.5 min on 16 vCPUs (AMD EPYC).", "r²SCAN+U single point with Berry-phase polarisation, 26 runs (28 atoms, 60 k-points, spin-polarised): 9 to 62 s each on 16 vCPUs, summing to 15 min.", "HSE06 single point (28 atoms, 12 k-points, spin-polarised): 29 s on 16 vCPUs (Intel Xeon).", "HSE06 DFPT permittivity and Born charges with their ground state (28 atoms, 12 k-points, further k-points of its own for the field's response, spin-polarised): 7.0 min on 32 vCPUs (Intel Xeon).", "Together these used 9.3 vCPU-hours."]}}